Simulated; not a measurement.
{"material": "MgEr on ZnO(0001)", "family": "contacts to zinc oxide and gallium oxide", "design": {"semiconductor": "ZnO", "face": "(0001)", "contact": "MgEr"}, "name": "MgEr on ZnO(0001)", "semiconductor": "ZnO", "semiconductor_face": "(0001)", "contact": "MgEr", "contact_structure": "relaxed from COD 1524576", "contact_space_group": "Pm-3m", "spin": "none, so any magnetic order is left out", "terminating_element": null, "segregated_element": null, "method": "Periodic cells of alternating semiconductor and contact, each with two interfaces and its own orientation of the contact, which takes the strain. The learned potential PET-MAD chose each cell's endings and arrangement. Our DFT code then relaxed all but the semiconductor's middle in r²SCAN (PAW, 480 eV). That build's own runs of the bulk crystals set its energies and levels against tables of the crystals' lattices, energies of formation and HSE06 band edges. A barrier joins r²SCAN's Fermi level to the bulk's HSE06 band edges through the electrostatic potential in that middle, with spin–orbit coupling in the valence edge. It is the named face's, and the interface energy is the mean of that face's and the opposite one's. The interface energy is against the bulk semiconductor and the strained contact, whose strain energy is the learned potential's, at the chemical potentials given, which are in the middle of any range that is left free, and against the pure element for any added atoms. That with no reservoir has each cell at the potentials that favour it least, of those that the two crystals allow. A relaxation has settled once its forces are under 0.12 eV/Å and the next step promises under 0.03 eV, or once they are under 0.35 eV/Å and two steps have gained under 0.03 eV.", "check_against_measurements": {"summary": "This method failed its comparison with measurements on such contacts. Against published electron barriers of 28 contacts on ZnO and β-Ga₂O₃, it was 0.57 eV off (root mean square), and 0.28 eV too low on average. The difference between two contacts was 0.75 eV off, which is worse than the 0.25 eV of predicting none, as it makes barriers vary with the metal far more than measured ones do. Compounds and interface energies are unchecked. That comparison came before the search was made to favour stoichiometric faces, and a rerun of most of its cases was still worse than predicting none. The calculated gaps of ZnO and β-Ga₂O₃ are only 2.50 and 4.19 eV, against a measured 3.35 (as quoted in Allen's thesis, University of Canterbury, 2008) and 4.88 (as quoted by Mock et al., Physical Review B 96, 245205, 2017), so hole barriers are probably too low. So these values are this method's, and aren't known to be a real contact's.", "properties": {}}, "notes": ["on this polar face the barrier is rough, as the potential's slope in the semiconductor's middle is followed in a straight line to the face", "the 4f electrons of Er are held in the core, as for a trivalent atom", "every interface is clean and at 0 K; the search lets the outer 3 to 4 Å of each crystal mix, which for a reactive metal can take up most or all of the contact, as that may be only 11 Å thick", "the search is short and can miss the lowest arrangement, and the barriers have no image lowering or band bending", "the k-mesh is shifted to leave out the zone's centre, so states at a band's very edge aren't sampled; a negative barrier means that the Fermi level lies in the band, and its size is rough", "VASP supplied the band edges' small steps from the k-mesh to the true extrema, and the spin–orbit shift", "the learned potential was given Y in place of Er", "in choosing the cells, any more or less O than a stoichiometric face has was priced at whichever end of the semiconductor's range of chemical potentials favours it least", "the search could add or remove outer atoms, so the element that meets the contact needn't be the one that usually ends this face"], "caution": "Some of these results are doubtful; see the notes after them.", "electron_barrier_eV": 0.28, "hole_barrier_eV": 2.22, "hse06_band_gap_eV": 2.5, "interface_energy_J_per_m2": -8.86, "interface_energy_with_no_reservoir_J_per_m2": -6.81, "values_are": "means over the cells", "cells_without_a_result": 0, "barrier_standard_error_eV": 0.27, "barrier_standard_error_is": "from the 0.27 eV by which such a contact's cells usually scatter", "chemical_potentials_against_the_elements_eV": {"Zn": -1.64, "O": -1.64, "Mg": -0.08, "Er": -0.08}, "cells": [{"contact_face": "(100)", "contact_strains_percent": [5.4, 1.4], "area_angstrom2": 45.4, "formula": "Er13Mg11O47Zn40", "electron_barrier_eV": 0.28, "hole_barrier_eV": 2.22, "interface_energy_J_per_m2": -8.86, "rough_electron_barrier_at_the_opposite_face_eV": -0.42, "depth_of_the_deepest_atom_whose_bonding_differs_from_the_bulks_angstrom": 5.2, "k_mesh": [6, 4, 1], "largest_force_eV_per_angstrom": 0.155, "relaxation_settled": true, "thickest_mixed_layer_angstrom": 7.9, "contact_atoms": 24, "contact_atoms_over_3.6_angstrom_from_the_semiconductors": 0, "structure_from_the_learned_potential": {"lattice_angstrom": [[0.0, 5.61, 0.0], [-8.097, -2.805, 0.0], [-0.92, 2.332, 34.587]], "species": ["O", "O", "O", "O", "O", "O", "Er", "Er", "Er", "Zn", "Zn", "Zn", "Zn", "Mg", "Zn", "Mg", "O", "O", "O", "O", "O", "Zn", "Zn", "Zn", "Zn", "Zn", "O", "O", "O", "O", "O", "Zn", "Zn", "Zn", "Zn", "Zn", "O", "O", "O", "O", "O", "Zn", "Zn", "Zn", "Zn", "Zn", "O", "O", "O", "O", "O", "Zn", "Zn", "Zn", "Zn", "Zn", "O", "O", "O", "O", "O", "Zn", "Zn", "Zn", "Zn", "Zn", "O", "O", "O", "O", "O", "Zn", "Zn", "Zn", "Zn", "Zn", "Zn", "Zn", "Zn", "Zn", "Er", "Zn", "O", "Er", "O", "O", "Er", "O", "Er", "O", "Mg", "O", "Mg", "Mg", "O", "O", "O", "O", "Er", "Er", "Er", "O", "Mg", "Mg", "Mg", "Er", "Er", "Er", "Mg", "Mg", "Mg"], "cartesian_positions_angstrom": [[-0.377, 1.693, -18.191], [-3.159, 1.001, -14.404], [0.046, 4.321, -14.68], [-2.734, 3.827, -14.798], [-0.316, 1.508, -14.527], [-1.57, -0.612, -12.507], [-3.848, -0.116, -12.62], [-1.57, 2.819, -13.016], [-7.393, 2.824, -12.75], [-4.632, 2.737, -11.775], [-6.659, 0.116, -11.662], [-0.138, 1.713, -10.209], [-4.908, -0.979, -10.053], [-1.414, 4.729, -10.304], [-6.52, 2.058, -10.068], [-3.06, 1.83, -9.966], [-4.87, -0.95, -8.103], [-0.018, 1.881, -8.202], [-1.611, 4.672, -8.288], [-6.469, 1.885, -8.123], [-3.22, 1.865, -8.053], [-6.504, 0.001, -7.531], [-3.212, -0.045, -7.504], [-8.122, -2.79, -7.531], [-1.587, 2.849, -7.49], [-4.854, 2.791, -7.456], [-6.485, 0.001, -5.56], [-3.231, -0.008, -5.546], [-4.861, 2.803, -5.506], [-0.009, 0.004, -5.569], [-1.61, 2.813, -5.54], [0.005, 1.866, -4.896], [-4.865, -0.926, -4.898], [-6.492, 1.865, -4.899], [-1.615, 4.678, -4.887], [-3.231, 1.864, -4.9], [0.0, 1.87, -2.929], [-4.858, -0.935, -2.929], [-6.478, 1.87, -2.929], [-1.619, 4.675, -2.929], [-3.239, 1.87, -2.929], [-6.478, 0.0, -2.296], [-3.239, 0.0, -2.296], [-4.858, 2.805, -2.296], [0.0, 0.0, -2.296], [-1.619, 2.805, -2.296], [-6.478, 0.0, -0.316], [-3.239, 0.0, -0.316], [-4.858, 2.805, -0.316], [0.0, 0.0, -0.316], [-1.619, 2.805, -0.316], [0.0, 1.87, 0.316], [-4.858, -0.935, 0.316], [-6.478, 1.87, 0.316], [-1.619, 4.675, 0.316], [-3.239, 1.87, 0.316], [0.0, 1.87, 2.296], [-4.858, -0.935, 2.296], [-6.478, 1.87, 2.296], [-1.619, 4.675, 2.296], [-3.239, 1.87, 2.296], [-6.478, 0.0, 2.929], [-3.239, 0.0, 2.929], [-4.858, 2.805, 2.929], [0.0, 0.0, 2.929], [-1.619, 2.805, 2.929], [-6.49, -0.044, 4.884], [-3.217, 0.005, 4.935], [-4.876, 2.817, 4.926], [-0.01, 0.004, 4.987], [-1.647, 2.834, 4.887], [-0.046, 1.886, 5.576], [-4.843, -0.918, 5.51], [-6.505, 1.828, 5.616], [-1.644, 4.652, 5.769], [-3.237, 1.912, 5.624], [-4.971, 1.868, 7.613], [-6.731, -0.003, 7.638], [-1.355, 2.691, 7.746], [-2.749, 0.535, 7.739], [-7.889, 2.712, 8.334], [-4.609, -1.079, 8.374], [-0.809, 3.756, 9.382], [-4.698, 2.176, 10.429], [-8.015, -2.373, 10.531], [-4.247, -1.321, 10.716], [-7.704, -0.21, 10.768], [-2.813, 1.461, 10.955], [-2.134, -0.598, 10.647], [-6.114, 1.081, 11.705], [-4.843, -0.506, 12.469], [-0.925, 3.637, 12.289], [-7.662, 2.464, 12.533], [-2.416, 2.19, 12.706], [-1.057, 0.896, 13.384], [-6.39, -1.575, 13.084], [-3.544, 3.672, 13.467], [-3.86, 0.836, 13.59], [-2.351, -0.451, 14.537], [-7.757, -0.437, 14.343], [-5.144, 2.389, 14.33], [-7.256, 1.684, 14.436], [-2.533, 2.371, 16.601], [-7.616, 2.293, 16.376], [-5.264, -0.723, 16.722], [-2.194, -0.474, 18.232], [-8.034, -0.446, 18.276], [-4.988, 2.082, 18.432], [-2.477, 2.223, 19.929], [-7.648, 2.331, 20.116], [-5.305, -0.681, 20.015]]}, "structure_relaxed_in_r2scan": {"lattice_angstrom": [[0.0, 5.61, 0.0], [-8.097, -2.805, 0.0], [-0.877, 2.671, 34.253]], "species": ["O", "O", "O", "O", "O", "O", "Er", "Er", "Er", "Zn", "Zn", "Zn", "Zn", "Mg", "Zn", "Mg", "O", "O", "O", "O", "O", "Zn", "Zn", "Zn", "Zn", "Zn", "O", "O", "O", "O", "O", "Zn", "Zn", "Zn", "Zn", "Zn", "O", "O", "O", "O", "O", "Zn", "Zn", "Zn", "Zn", "Zn", "O", "O", "O", "O", "O", "Zn", "Zn", "Zn", "Zn", "Zn", "O", "O", "O", "O", "O", "Zn", "Zn", "Zn", "Zn", "Zn", "O", "O", "O", "O", "O", "Zn", "Zn", "Zn", "Zn", "Zn", "Zn", "Zn", "Zn", "Zn", "Er", "Zn", "O", "Er", "O", "O", "Er", "O", "Er", "O", "Mg", "O", "Mg", "Mg", "O", "O", "O", "O", "Er", "Er", "Er", "O", "Mg", "Mg", "Mg", "Er", "Er", "Er", "Mg", "Mg", "Mg"], "cartesian_positions_angstrom": [[-0.242, 1.43, -17.844], [-3.346, 0.736, -14.446], [0.076, 4.365, -14.73], [-2.725, 3.641, -14.753], [-0.421, 1.525, -14.378], [-1.571, -0.637, -12.586], [-3.828, -0.247, -12.575], [-1.572, 2.813, -12.869], [-7.46, 2.844, -12.772], [-4.7, 2.584, -11.812], [-6.597, 0.235, -11.646], [-0.147, 1.751, -10.219], [-4.89, -1.04, -10.069], [-1.447, 4.764, -10.224], [-6.621, 2.221, -10.064], [-3.068, 1.847, -9.978], [-4.877, -0.932, -8.112], [-0.009, 1.91, -8.201], [-1.598, 4.707, -8.221], [-6.474, 1.927, -8.132], [-3.223, 1.885, -8.059], [-6.499, 0.04, -7.552], [-3.225, -0.018, -7.513], [-8.113, -2.748, -7.507], [-1.588, 2.865, -7.5], [-4.85, 2.813, -7.458], [-6.481, 0.019, -5.564], [-3.235, 0.003, -5.543], [-4.858, 2.816, -5.5], [-0.004, 0.021, -5.544], [-1.609, 2.826, -5.537], [0.01, 1.89, -4.899], [-4.866, -0.912, -4.902], [-6.486, 1.879, -4.9], [-1.618, 4.692, -4.892], [-3.227, 1.876, -4.904], [0.0, 1.87, -2.929], [-4.858, -0.935, -2.929], [-6.478, 1.87, -2.929], [-1.619, 4.675, -2.929], [-3.239, 1.87, -2.929], [-6.478, 0.0, -2.296], [-3.239, 0.0, -2.296], [-4.858, 2.805, -2.296], [0.0, 0.0, -2.296], [-1.619, 2.805, -2.296], [-6.478, 0.0, -0.316], [-3.239, 0.0, -0.316], [-4.858, 2.805, -0.316], [0.0, 0.0, -0.316], [-1.619, 2.805, -0.316], [0.0, 1.87, 0.316], [-4.858, -0.935, 0.316], [-6.478, 1.87, 0.316], [-1.619, 4.675, 0.316], [-3.239, 1.87, 0.316], [0.0, 1.87, 2.296], [-4.858, -0.935, 2.296], [-6.478, 1.87, 2.296], [-1.619, 4.675, 2.296], [-3.239, 1.87, 2.296], [-6.478, 0.0, 2.929], [-3.239, 0.0, 2.929], [-4.858, 2.805, 2.929], [0.0, 0.0, 2.929], [-1.619, 2.805, 2.929], [-6.46, -0.025, 4.874], [-3.244, -0.006, 4.916], [-4.88, 2.824, 4.927], [-0.045, 0.022, 4.946], [-1.657, 2.831, 4.878], [-0.025, 1.903, 5.571], [-4.842, -0.922, 5.725], [-6.541, 1.853, 5.558], [-1.669, 4.674, 5.77], [-3.248, 1.87, 5.53], [-5.078, 2.111, 7.61], [-6.691, 0.068, 7.551], [-1.445, 2.673, 7.643], [-2.947, 0.422, 7.878], [-7.995, 2.686, 8.385], [-4.856, -1.117, 8.609], [-0.724, 3.673, 9.34], [-4.554, 1.981, 10.428], [-8.294, -2.31, 10.505], [-3.647, -2.117, 11.69], [-7.506, -0.266, 10.639], [-3.243, 0.759, 11.598], [-2.116, -0.834, 10.68], [-6.046, 1.153, 11.712], [-4.76, -0.472, 12.305], [-0.752, 3.492, 12.168], [-7.686, 2.478, 12.428], [-2.277, 2.221, 12.595], [-1.055, 0.842, 13.424], [-6.382, -1.561, 12.761], [-2.928, 3.024, 14.325], [-4.388, 0.189, 14.185], [-2.324, -0.457, 14.609], [-7.686, -0.419, 14.056], [-5.08, 2.282, 13.994], [-7.176, 1.702, 14.274], [-2.548, 2.568, 16.226], [-7.487, 2.472, 16.128], [-5.068, -0.446, 16.186], [-2.087, -0.182, 18.031], [-8.055, -0.181, 17.856], [-4.95, 2.185, 18.161], [-2.48, 2.5, 19.637], [-7.655, 2.654, 19.832], [-5.251, -0.497, 19.732]]}}], "notes_on_the_results": {"notes": ["in cell 1 one or more of the contact's atoms have at least four O neighbours, as in their oxide, which the mixed layer's thickness can miss; the barrier is that of this reacted interface", "in cell 1 the two interfaces together hold much more O than the semiconductor's formula gives, as the search could add and remove atoms; a real contact with less O to draw on could have another barrier", "in cell 1 none of the contact's atoms is clear of the semiconductor's, so the Fermi level is the reacted layer's, which needn't be a metal", "at electron barriers under 0.37 eV the Fermi level is inside r²SCAN's own conduction band, whose electrons may hold the barrier up", "in its cell the two crystals have mixed, so the interface isn't abrupt: the barrier there is that of the mixed layer found, and not of the contact's own crystal and face, and the interface energy includes the heat of that reaction, as far as this thin cell and short search let it go", "the search could add or remove atoms at the chemical potentials given, as if from a reservoir, and the interface energy includes what that gained; had the two crystals been their only source, with pure elements left over, the same cells would give −6.81 J/m², or less if those elements reacted in turn", "the bulk lattices, and any relaxation that isn't's, with its printed forces, are from older builds, which hold a lanthanide's 4f shell in the core by other PAW files: pslibrary's, with an added f projector"]}, "run_times": ["structure search with the learned potential PET-MAD, 2 runs (67 to 111 atoms): 387 to 475 s each on 16 vCPUs (AMD EPYC, Intel Xeon).", "r²SCAN relaxation in our DFT code (111 atoms): 471 s on 16 vCPUs (Intel Xeon).", "r²SCAN single point of a contact's cell in our DFT code (111 atoms): 155 s on 16 vCPUs (Intel Xeon).", "r²SCAN single point of the bulk semiconductor in our DFT code (4 atoms): 3 s on 16 vCPUs (AMD EPYC).", "r²SCAN single points of the bulk references in our DFT code, 6 runs (2 to 4 atoms): 3 to 9 s each on 8 vCPUs (AMD EPYC, Intel Xeon)."]}